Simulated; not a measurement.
{"formula": "Ni0.75Cr0.25O", "space_group": "Fm-3m", "property": "random alloy", "of": {"alloy": "Ni1-xCrxO", "x": 0.25}, "method": {"name": "r²SCAN+U (U = 1 eV on Cr and 2.4 eV on Ni) on a special quasirandom cell of 64 atoms, at 0 K and without the entropy of mixing; the gap is HSE06's without spin–orbit coupling, from that cell's highest filled level to its lowest empty one", "program": "The DFT code, and icet 4.0 for the arrangement", "known_error": "In our tests on 44 magnetic insulators of 3d metals, HSE06 missed the measured gap, mostly an edge of absorption, by 0.7 eV on average, and was usually too wide."}, "notes": ["The gap is that of one small arrangement, whose outermost levels may lie on a few atoms, so it can differ in a larger cell.", "HSE06 can hold up the moments of an open d shell, and open a false gap in a compound that is really a metal, or make a real gap far too wide.", "r²SCAN+U can choose the wrong magnetic order for an end member, or give one to a crystal that really has none.", "The distances are means over each shared site's 6 nearest atoms in the structure that is given, and leave out any bond that the cell has formed since.", "The formation energy is relative to Cr's fitted energy, Ni's fitted energy and O₂'s fitted energy."], "caution": "Some of these results are doubtful; see the notes after them.", "structure": {"cell": {"a": 4.246}, "sites": [[{"Ni": 0.75, "Cr": 0.25}, "4a", 0, 0, 0], ["O", "4b", 0.5, 0.5, 0.5]], "relaxed_in": "r²SCAN+U", "starting_structure": "one between the relaxed NiO and CrO, both begun in the structure of NiO, which is a measured one from the Crystallography Open Database"}, "values": {"band_gap_eV": 1.99, "mixing_energy_meV_per_atom": 44.5, "interaction_parameter_eV_per_shared_site": 0.474, "formation_energy_eV_per_atom": -1.316, "net_spin_moment_μB_per_atom": null, "mean_sizes_of_spin_moments_in_atomic_spheres_μB": {"Cr": 3.09, "Ni": 1.65}, "density_g_per_cm3": 6.35, "volume_Å3_per_atom": 9.55, "volume_above_vegards_law_percent": -2.7, "mean_lengths_of_the_given_structures_bonds_Å": {"Ni–O": 2.11, "Cr–O": 2.17}}, "ground_state": {"method": "r²SCAN+U", "program": "dft", "energy_above_hull_meV_per_atom": 198}, "notes_on_the_results": {"notes": ["Those differ slightly, which adds to the error of any difference between the runs, and can by itself fail a check.", "The cell didn't keep the structure that is given, since it was strained by 4%, so its values are those of a distorted form.", "CrO relaxes far from this structure, into space group Pmmn, and the mixing energy and Vegard's law are taken from that form.", "Among measured and predicted phases the hull is of NiO (Fm-3m), Cr2O3 (R-3c) and Ni, and lies 154 meV per atom below those end members.", "The cell's spins were started in the antiferromagnetic order that was found for NiO, with its ions' orbitals filled as in the end members. No other start was tried, so a lower state may exist, and a real alloy's spins may be disordered. The mixing energy is taken from each end member's own lowest state, which for CrO is antiferromagnetic.", "The cell's net moment of 0.06 μB per atom doesn't count as a value, since it depends on how this one arrangement shares the atoms between the two directions of spin.", "The structure is the supercell's average, in NiO's symmetry, and the atoms lie up to 0.20 Å from its sites. A learned potential took the relaxation's first steps, and DFT finished it.", "The lowest calculated mixture of competing phases rests on the fitted energy of Ni, with which that metal's compounds are usually off by 0.1 eV for each of its atoms, and seldom by over 0.3. Alloys and other metal-rich compounds of Ni are left out in r²SCAN+U, and one of them might lower the mixture."]}, "run_times": {"this_property": ["r²SCAN+U single point, 10 runs: from 2 s (2 atoms, 8×8×8 k-mesh, light settings) to 7 s (4 atoms, 1,323 k-points, spin-polarised) on 4 vCPUs (Intel Xeon), summing to 35 s.", "r²SCAN+U relaxation, 2 runs (spin-polarised, 5 steps): 7 s (4 atoms, 256 k-points) and 10 s (2 atoms, 8×8×8 k-mesh) on 4 vCPUs (Intel Xeon).", "r²SCAN+U single point with band energies, 2 runs (4 atoms, 1,323 k-points, spin-polarised): 10 s (bands at 35 k-points) and 11 s (bands at 156 k-points) on 4 vCPUs (Intel Xeon).", "The learned potential PET-OMat, first guess at the structure, which DFT may not use (2 atoms): 12 s on 4 vCPUs (AMD EPYC).", "r²SCAN+U single point, 32 runs (spin-polarised): from 4 s (2 atoms, 432 k-points) to 18 s (8 atoms, 256 k-points, light settings) on 4 vCPUs (AMD EPYC), summing to 4.0 min.", "r²SCAN+U single point, 2 runs (spin-polarised): 8 s (8 atoms, 256 k-points, light settings) and 4.9 min (64 atoms, 72 k-points) on 16 vCPUs (AMD EPYC).", "r²SCAN+U search for the lowest filling of the orbitals, 3 runs (spin-polarised, light settings): from 2 s to 6 s (both of those: 2 atoms, 5×5×5 k-mesh) on 4 vCPUs (AMD EPYC), summing to 12 s.", "r²SCAN+U relaxation, 13 runs (spin-polarised): from 7 s (4 atoms, 192 k-points, 2 steps) to 38 s (2 atoms, 17×17×17 k-mesh, 9 steps) on 4 vCPUs (AMD EPYC), summing to 3.4 min.", "r²SCAN+U relaxation, 7 runs (spin-polarised): from 8 s (4 atoms, 800 k-points, 2 steps) to 1.8 min (64 atoms, 16 k-points, 5 steps) on 16 vCPUs (AMD EPYC), summing to 3.1 min.", "r²SCAN+U single point (4 atoms, 864 k-points, spin-polarised, light settings): 7 s on 4 vCPUs (AMD EPYC).", "r²SCAN+U single point with band energies, 3 runs (spin-polarised): from 9 s (8 atoms, 400 k-points, bands at 130 k-points) to 8.3 min (64 atoms, 72 k-points, bands at 128 k-points) on 16 vCPUs (AMD EPYC), summing to 15 min.", "r²SCAN+U single point with band energies, 2 runs (8 atoms, 400 k-points, spin-polarised): 14 s (bands at 27 k-points) and 14 s (bands at 14 k-points) on 4 vCPUs (AMD EPYC).", "The learned potential PET-OMat, relaxations of the shaken end members, with the choice of their supercell (64 atoms): 28 s on 4 vCPUs (AMD EPYC).", "icet and the learned potential PET-OMat, search for a special quasirandom structure, and its relaxation to start DFT from (64 atoms): 31 s on 4 vCPUs (AMD EPYC).", "HSE06 single point with band energies (64 atoms, 8 k-points, bands at 4 k-points, spin-polarised): 3.4 min on 32 vCPUs (AMD EPYC).", "Together these used 8.6 vCPU-hours.", "Its runs, timed or not, include those on its pure end members."]}}